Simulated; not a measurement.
{"formula": "Cd2SnO4", "space_group": "Pbam", "property": "relaxed structure and ground state", "method": {"name": "r²SCAN+D4", "program": "dft", "in_general": "The crystal is relaxed with density functional theory in a plane-wave PAW code, using r²SCAN+D4, with spin. That is r²SCAN, a meta-GGA functional, with the D4 correction for dispersion forces. DFT starts from a learned potential's guess (PET-MAD or PET-OMat) where that lies near the starting structure, and from the starting structure too where the guess goes far. A few collinear magnetic orders are tried wherever a moment survives, and the relaxation keeps the starting symmetry unless such an order lowers it. All this is at 0 K, for perfectly ordered crystals, without zero-point energy, spin–orbit coupling or a Hubbard U. D4 adds an attraction between pairs of atoms, whose strength goes by their elements, their numbers of neighbours and their estimated charges, and a term for triples. For many elements the pairs' strength can change abruptly with the number of neighbours, which put steps of up to 40 meV per atom in the energies of their measured crystals as we scaled the cells. Such steps turned up with Be, Na, Mg, K, Ca, Cr, Mn, Fe, Co, Ni, Rb, Sr, Tc, Ru, Pd, In, Sn, Cs, Ba, Eu, Re, Os, Tl and Pb, though seldom with some of them. Smaller ones, of up to about 7 meV per atom, also turned up with some of the other elements, most often Mo and W."}, "notes": ["The dispersion term of r²SCAN+D4 can change abruptly with an atom's number of neighbours. As we scaled measured crystals' cells, this put steps of up to 7 meV per atom in the energies of some with Sn. We didn't check this crystal or its elements' references for such a step. One could make its cell and energy wrong."], "values": {"volume_Å3_per_atom": 12.58, "density_g_per_cm3": 7.68, "formation_energy_eV_per_atom": -1.603, "band_gap_eV": 1.16, "least_direct_gap_eV": 1.18, "magnetic_order": "none"}, "structure": {"cell": {"a": 5.576, "b": 9.895, "c": 3.192}, "sites": [["Cd", "4g", 0.0602, 0.3233, 0], ["Sn", "2b", 0, 0, 0.5], ["O", "4g", 0.2344, 0.041, 0], ["O", "4h", 0.1362, 0.8078, 0.5]], "relaxed_in": "r²SCAN+D4", "starting_structure": "a measured one from the Crystallography Open Database", "before_relaxation": {"space_group": "Pbam", "cell": {"a": 5.546, "b": 9.888, "c": 3.193}, "sites": [["Cd", "4g", 0.058, 0.32, 0], ["Sn", "2b", 0, 0, 0.5], ["O", "4g", 0.21, 0.05, 0], ["O", "4h", 0.13, 0.81, 0.5]]}}, "measured": ["Measured at an unlisted temperature: a = 5.546 Å, b = 9.888 Å and c = 3.193 Å (Trömel, Zeitschrift für anorganische und allgemeine Chemie 371, 237, 1969; COD 1522049). The relaxed volume is 0.6% larger. In the measured cell, the relaxed fractional coordinates put every atom within 0.17 Å of its measured place."], "notes_on_the_results": {"notes": ["Relaxed Cd₂SnO₄: space group Pbam, 14 atoms in the primitive cell, 12.58 Å³ per atom, 7.68 g/cm³", "Neighbours: Cd has 7 O (6 at 2.26 to 2.44 and 1 at 2.96 Å). Sn has 6 O (2 at 2.05 and 4 at 2.10 Å) [SnO₆ octahedron, angles 81 to 99°]. O1 has 2 Sn at 2.10 Å and 3 Cd (1 at 2.26, 1 at 2.44 and 1 at 2.96 Å). O2 has 1 Sn at 2.05 Å and 4 Cd at 2.33 Å. The shortest Cd–Cd distance is 3.14 Å, Sn–Sn 3.19 Å and Cd–Sn 3.41 Å.", "DFT ends in this structure both from the starting structure and from a learned potential's guess.", "Formation energy: −1.603 eV per atom, from hcp Cd (space group P6_3/mmc), grey Sn (space group Fd-3m) and O₂ molecules.", "Magnetism: no moments survive from a start with parallel spins.", "Band gap (r²SCAN+D4): 1.16 eV, indirect, from the zone-boundary point k = (0, 0, 0.5) to Γ. The least direct gap is 1.18 eV, at Γ. Here k is in the reciprocal axes of the conventional cell."]}, "run_times": {"this_calculation": ["r²SCAN+D4 single point, 3 runs (14 atoms): from 23 s (216 k-points) to 33 s (60 k-points, spin-polarised) on 4 vCPUs, summing to 89 s.", "r²SCAN+D4 relaxation, 2 runs (14 atoms, 6 steps): 23 s (36 k-points) and 28 s (60 k-points) on 4 vCPUs (Intel Xeon).", "r²SCAN+D4 single point with band energies (14 atoms, 60 k-points, bands at 90 k-points): 5 s on 16 vCPUs (AMD EPYC).", "r²SCAN+D4 single point with band energies, 2 runs (14 atoms, 60 k-points): 13 s (bands at 10 k-points) and 21 s (bands at 18 k-points) on 4 vCPUs (Intel Xeon).", "Together these used 13 vCPU-minutes."]}}